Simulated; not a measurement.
{"formula": "K3NaHf2O6", "space_group": "C2/m", "property": "spin–orbit splittings at the band edges", "method": {"name": "r²SCAN with spin–orbit coupling", "program": "dft", "known_error": "In our tests on 11 semiconductors with no atom heavier than tellurium, r²SCAN's split-off energies were typically 5% under the measured ones (in Carrier and Wei, arXiv:cond-mat/0403409), while its gaps are usually too narrow, and its spin splittings have had only one test against measurement (Sakano et al., arXiv:1205.3005)."}, "notes": ["The bands, and so the gap, were made self-consistent with spin–orbit coupling, with no atom moved.", "The crystal has an inversion, which with time reversal keeps every level twofold, so no band's spins are split.", "Coordinates of k are in the reciprocal axes of the conventional cell.", "The remaining notes are on the crystal's structure and ground state.", "The gap in r²SCAN is typically 20 to 30% too narrow, by our tests."], "structure": {"cell": {"a": 5.687, "b": 9.85, "c": 6.431, "beta": 107.1}, "sites": [["K", "2a", 0, 0, 0], ["K", "4g", 0, 0.3439, 0], ["Na", "2d", 0, 0.5, 0.5], ["Hf", "4h", 0, 0.1671, 0.5], ["O", "4i", 0.1871, 0, 0.6826], ["O", "8j", 0.2493, 0.1884, 0.3136]], "relaxed_in": "r²SCAN", "starting_structure": "a guess, made by putting other elements into another crystal's structure, and relaxing or resizing it with learned potentials"}, "values": {"r²SCAN_gap_without_the_coupling_eV": 5.13, "r²SCAN_gap_with_the_coupling_eV": 5.1, "valence_top_at": "Γ", "conduction_bottom_at": "zone-boundary point k = (0.5, 0.5, −0.5)", "valence_spin_splitting_meV": 0, "valence_spin_splitting_coefficient_α_eV_Å": 0, "conduction_spin_splitting_meV": 0, "conduction_spin_splitting_coefficient_α_eV_Å": 0}, "ground_state": {"method": "r²SCAN", "program": "dft", "energy_above_hull_meV_per_atom": 0, "magnetic_order": "none"}, "notes_on_the_results": {"notes": ["Without the coupling, neither edge is a threefold level that lies clear of the other bands, so no split-off energy is given."]}, "run_times": {"this_property": ["r²SCAN+SOC single point with band energies (12 atoms, 4×4×4 k-mesh, with a search for the band edges over many further k-points): 17 s on 16 vCPUs (Intel Xeon)."]}}